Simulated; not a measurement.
{"formula": "MnSn2", "space_group": "I4/mcm", "property": "magnetic moments under pressure", "method": {"name": "r²SCAN, from cells of slightly less and more volume with the shape and atoms relaxed, at 0 K", "program": "dft", "known_error": "In our tests of r²SCAN on three strongly magnetic metals, the net moment's fall with pressure was within 12% of the measured one in two of them, but three times too small in YFe₂, and in 29 crystals whose d ln m/d ln V was 1 or more, another meta-GGA found no magnetic order in half, and typically differed by a factor of two in the rest."}, "notes": ["r²SCAN can give V, Cr or Mn moments that are too large, or that the real metal lacks, and may then make it far too soft. In one test, on ten metals in which a third or more of the atoms were of those elements and had at least 1 μB, three bulk moduli were 24 to 43% below the measured ones, and the rest within 18%.", "The values leave out spin–orbit coupling.", "The remaining notes are on the crystal's structure and ground state.", "r²SCAN puts grey tin, the reference for Sn, about 0.1 eV per atom too far below white tin, the metal (against the real difference in Mehl et al., arXiv:2010.07168). So a metal's formation energy can be about 0.1 eV too high for each Sn atom, as our fit to measured intermetallics also finds, with a wide scatter. That changes its energy above the hull only where elemental Sn is a competing phase.", "r²SCAN can give a metal moments that are too large, or that the real one lacks, and can choose the wrong order.", "r²SCAN's large moments on Mn made several metals' volumes over 5% too large in our tests."], "caution": "The crystal's structure or ground state is in some doubt; see the notes after the results.", "structure": {"cell": {"a": 6.734, "c": 5.577}, "sites": [["Mn", "4a", 0, 0, 0.25], ["Sn", "8h", 0.1656, 0.6656, 0]], "relaxed_in": "r²SCAN", "starting_structure": "a measured one from the Crystallography Open Database"}, "values": {"log_moment_slope_with_log_volume": 0.83, "hydrostatic_bulk_modulus_GPa": 56.4}, "ground_state": {"method": "r²SCAN", "program": "dft", "energy_above_hull_meV_per_atom": 49, "magnetic_order": "antiferromagnetic"}, "notes_on_the_results": {"notes": ["With 2% less and more volume (steps of 0.02 in ln V), and the shape and atoms relaxed, in the same magnetic order, the pressure changes by +1.18 and −1.07 GPa, which is a bulk modulus of 56.4 GPa. Each 1% of volume changes a by 0.32% and c by 0.36%.", "The integral of the spin density's size, which is 1.37 μB per atom, changes by −1.70% when squeezed and by +1.64% when stretched, so d ln m/d ln V is 0.83.", "The remaining notes are on the crystal's structure and ground state.", "Its volume ends 6% larger than in the measured structure from which it began, which is beyond the usual error.", "In its magnetic order, a distortion shifts atoms by up to 0.03 Å, which is averaged out in the structure that is given."]}, "run_times": {"this_property": ["r²SCAN relaxation in a fixed cell, 5 runs (24 atoms, 192 k-points, spin-polarised): from 38 s (1 step) to 2.4 min (3 steps) on 16 vCPUs, summing to 6.4 min."]}}